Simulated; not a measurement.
{"formula": "Zr6MnGe2", "space_group": "P-62m", "property": "optical response and colour of a metal", "method": {"name": "r²SCAN", "program": "dft", "known_error": "In our tests on 21 metals, its reflectance near 633 nm missed the measured one by 4 percentage points in the median, but by 19 to 28 in copper, TiN and AuAl₂, and in an earlier test by 38 in VN."}, "notes": ["The spectrum is that of independent particles, without local fields or spin–orbit coupling. The free electrons' damping isn't calculated, but taken as 0.1 eV. The transitions between bands are smeared by 0.1 eV, and their lifetimes, which would smooth peaks and dips, are left out.", "A reflectance is a flat surface's at normal incidence, and the colour is that of its mirror reflection in daylight. They and ε are means over polarisations. The film is free-standing and has that mean ε, and the sunlight is AM1.5G. The sphere is far smaller than the wavelength, and a value for a range is a mean over photon energy.", "These are the figures of the magnetic order that is given, and can change much with that order. The plasma energy and colour can be far off if the moments are false.", "The lowest plasmon is taken as the first energy at which ε₁ rises through zero with an ε₂ under 2, or under 5 if that zero is sharp. The strongest peak of energy loss can lie far higher. Over 8 eV ε₁ often grazes zero, so the plasmon can be many eV wide, and another zero could have counted. Its energy hasn't been tested against measurement.", "The remaining notes are on the crystal's structure and ground state.", "r²SCAN can give a metal moments that are too large, or that the real one lacks, and can choose the wrong order."], "structure": {"cell": {"a": 7.475, "c": 3.752}, "sites": [["Zr", "3f", 0.4103, 0, 0], ["Zr", "3g", 0.7502, 0, 0.5], ["Mn", "1a", 0, 0, 0], ["Ge", "2d", "1/3", "2/3", 0.5]], "relaxed_in": "r²SCAN", "starting_structure": "a calculated one from the Open Quantum Materials Database"}, "values": {"unscreened_plasma_energy_of_free_electrons_eV": 2.52, "least_unscreened_plasma_energy_over_polarisations_eV": 1.93, "polarisation_of_plasmon_and_onset": "along c", "lowest_plasmon_eV": 16.99, "interband_onset_eV": null, "reflectance_percent": {"450 nm": 49, "550 nm": 51, "633 nm": 54, "650 nm": 55}, "permittivity_at_633_nm": {"ε1": -0.35, "ε2": 20}, "interband_ε2": {"0.5 eV": 82, "0.75 eV": 56, "1 eV": 40, "1.25 eV": 34, "1.5 eV": 27, "2 eV": 19, "3 eV": 14, "5 eV": 9.8}, "plasmonic_quality_−ε1/ε2_at_633_nm": 0.02, "colour_CIELAB": {"L*": 77, "a*": 1, "b*": 3, "C*": 3}, "sunlight_absorbed_by_an_opaque_piece_percent": 43, "daylight_through_a_10_nm_film_percent": 25, "width_of_hyperbolic_range_eV": 0.0, "absorption_of_a_small_sphere_in_water_um2_per_um3": {"400 to 700 nm": 15, "700 to 1350 nm": 4.8}, "mean_interband_ε2_from_800_to_2500_nm": 45}, "ground_state": {"method": "r²SCAN", "program": "dft", "energy_above_hull_meV_per_atom": 65, "magnetic_order": "ferromagnetic"}, "notes_on_the_results": {"notes": ["The free electrons' plasma energy is 2.52 eV (1.9 across c and 3.4 along c). The plasmon is given for light polarised along c, where the crystal conducts best. That polarisation's ε₁ first rises through zero at 1.47 eV, but with an ε₂ of 24 that is too damped to count as a plasmon. The lowest zero that is sharp, or has little loss, is the plasmon at 16.99 eV.", "For light polarised along c, the ε₂ of the transitions between bands is already over 1 at 0.3 eV, the lowest energy that is looked at, so no onset is given. A clear window, in which it stays under 1 just above the plasmon, is looked for only where the plasmon lies under 5 eV.", "The absorption of a small sphere of it in water has no strong, clear peak between 0.5 and 5 eV, but rises to 51 μm² per μm³ by 5 eV. The sphere's plasmon needs ε₁ near −3.5 and a small ε₂.", "From 0.3 eV, the lowest energy that is looked at, to 1.19 eV, ε₁ is negative for one polarisation and positive for another, and that is the widest of several such stretches. But to count as hyperbolic it has to be larger in size than ε₂ in both, and no such range is 0.05 eV wide. Within that stretch it comes nearest at 0.33 eV, where ε is 35 + 88i across c and −41 + 100i along c."]}, "run_times": {"this_property": ["r²SCAN single point with independent-particle optics (9 atoms, 624 k-points, 149 bands, k·p interpolation between the k-points, spin-polarised): 5.0 min on 4 vCPUs (AMD EPYC)."]}}